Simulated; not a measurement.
{"what": "Modifying a surface, as before an etch: O replaced by 2 Br, on a rearranged form of bare anatase TiO₂(001)", "coverage": "9 exchanges in the cell, which is 7.0 per nm², or 1 for each (1×1) cell of the unreconstructed face", "series": "The coverage changes, through 1, 2, 4, 7 and 9 in the cell.", "method": "Plane-wave PAW DFT in our DFT code, with a smooth cutoff centred on 570 eV, a Γ-centred 2×2 mesh, a dipole correction, and Gaussian smearing of 0.02 eV, extrapolated to zero. Slabs and gases were relaxed in r²SCAN+rVV10. RPBE, rev-vdW-DF2 and HSE06 are single points on the r²SCAN+rVV10 structures and lattice, and of those only rev-vdW-DF2 has dispersion. The cell keeps the untreated lattice, so a modified layer can be strained. Energies have no zero-point, thermal or spin–orbit terms, and none is a barrier. Each slab's energy had a search for lower electronic states, spin-polarised ones included (a lighter one in HSE06). Each gas is the lowest of a few shapes, in each functional's own lowest spin, which needn't be the measured ground state.", "starting_surface": "Ti₃₆O₇₂, over 128.3 Å². The slab was cut from the bulk crystal, with 4 trilayers, of which the lowest 2 are held. Its back is bare and relaxed. This slab is the plain cut, which leaves out any reconstruction of the real clean face. An adsorbate can open its strained Ti–O–Ti bridges. All that, and any count in its name, describes the surface as it was first made. A further search with nothing added, on learned potentials and then in DFT, found a rearranged form, which is the start here. Its energy against the first, in eV a cell, is -0.79 in r²SCAN+rVV10, -2.06 in RPBE and -0.95 in rev-vdW-DF2. Back bonds broken: 8 Ti–O. New ones: 3 Ti–O. Atoms other than H, N, O, S and halogens that lie over 1.2 Å from the first places that they best match: 2 Ti (up to 2.6 Å). Its top, from which heights count, lies 1.7 Å above the first form's. A real surface needn't have this form.", "search": "Basin hopping with short anneals, on the learned potentials PET-MAD-XS and PET-MAD-S (1.6), which have no spin, tried 14,328 structures, with the added atoms on the surface, in its bonds and beneath it. From the lowest, 400 more were tried on another learned potential. In at least one round the lowest there didn't count, as part of its layer had come off or stood too high. The lowest from a search that began on the surface as it was first made was a start and a candidate too. The lowest structures at a neighbouring coverage (after a further search) and with other added elements were also tried here, first on a learned potential. The surface's own atoms could move, but none was added or lost beyond the exchange, which fixes only the net composition. A structure didn't count if a molecule had come off, if two like added atoms had bonded, if one lay among the held atoms, or if it stood over 6 Å above the starting top. DFT calculated 21 of them and relaxed 15, with PET-MAD-S choosing the optimiser's steps. The lowest in this cell needn't be the real surface's form, nor one that it can reach.", "known_errors": "This surface's values haven't been checked against measurements. On elemental metals, r²SCAN+rVV10 overbound 14 measured adatoms by a mean 12% of their bonds (0.41 eV), and RPBE erred by 5%. Against nine measured enthalpies of reactions among main-group gases, the bare electronic energies were off by a mean 2% (0.16 eV) in r²SCAN+rVV10, 8% in RPBE, 5% in rev-vdW-DF2 and 2% in HSE06. Against four of tungsten's fluorides, which also lack spin–orbit coupling, r²SCAN+rVV10 overbound by a mean 7% (0.9 eV). Removal energies haven't been checked against measurements, and aren't etch rates. They can jump by several eV between coverages, with how well the hole heals. Of about 1,600 whose remaining atoms another calculation also reached, a fifth were over 10% lower with the rest in its lowest known form. RPBE's removal energies can be far below the others'. In one test each on Si, TiN and HfO₂, relaxing the slabs in RPBE at its own volume raised them by 1, 5 and 19% (up to 0.65 eV), which closed under a fifth of that difference. A second search, twice as hard and from another seed, ended over 0.05 eV a cell above or below the first in 3 of 78 plain overlayers, and in 33 of 76 rebuilt layers. Those 33 differed by a median 3% of the mean reaction energy (0.04 eV), and four by over 10%. On the same structures and one k-point, VASP differed from our DFT code by a mean 0.7% in both 173 reaction energies (0.01 eV) and 100 removal energies (0.03 eV). Lower structures can still have been missed. A rebuilt layer's shift of levels depends on the structure that its search ended in, which all the methods share. In 76 such layers a second search moved it by a mean 22% (0.24 eV) in r²SCAN+rVV10, and by up to 2 eV, with a change of sign. It moved 78 plain overlayers' shifts by a mean 4%, and seven of those by 0.05 to 0.5 eV.", "lowest_structure_in_r²SCAN+rVV10": "Back bonds broken in the cell, besides those of the atoms that were exchanged: 0. Added atoms that lie beneath a neighbour: 3. Atoms other than H, N, O, S and halogens that lie over 1.2 Å from the starting places that they best match: 3 Ti (up to 5.4 Å; 3 lifted by over 1.5 Å, and at most 5.3). At least one group is held only by a long bond or hydrogen bond, which the counts of bonds, here and in the removals, can leave out.", "reaction_energies_eV (negative is downhill)": [{"reaction": "O(surface) + 2 HBr(g) → 2 Br(surface) + H₂O(g)", "mean_from_the_starting_surface": {"r²SCAN+rVV10": -0.93, "RPBE": -0.39, "rev-vdW-DF2": -0.81, "HSE06": -0.65}, "methods_on_its_sign": "they agree", "mean_from_7_to_9_in_the_cell": {"r²SCAN+rVV10": -0.28, "RPBE": 0.54, "rev-vdW-DF2": -0.16, "HSE06": 0.2}}, {"reaction": "O(surface) + Br₂(g) → 2 Br(surface) + 1/2 O₂(g)", "mean_from_the_starting_surface": {"r²SCAN+rVV10": 0.51, "RPBE": 1.02, "rev-vdW-DF2": 0.73, "HSE06": 0.88}, "methods_on_its_sign": "they agree"}], "taking_off_an_atom": {"about": "The energy to take one atom of the surface into the gas, alone or with ligands from within 5 Å. PET-MAD-S ranked up to 12 unlike atoms that have enough within that reach, mostly with only their own and the nearest others, and DFT relaxed what the easiest of those left behind. That had no further search, so each value is an upper bound on its reaction's energy in this cell. A lone atom was taken from a modified site. Bonds and moves are net changes, since a like atom can drop into the hole. Only these products were tried.", "from_this_surface": [{"leaves_as": "TiBr₄(g)", "its_unpaired_electrons_in_r²SCAN+rVV10": 0, "energy_eV": {"r²SCAN+rVV10": 0.74, "RPBE": -0.48, "rev-vdW-DF2": 0.62, "HSE06": -0.02}, "methods_on_the_sign": "they disagree, though the two with dispersion agree", "its_ligands": "It had 4 of its 4 ligands already.", "atoms_tried": 3, "largest_move_of_the_rest_Å": 1.34}]}, "the_modified_layer": {"about": "All in r²SCAN+rVV10, as means over each group. For the surface's own atoms, two numbers are the values before and after the modification. Bonds are judged by distance. A back bond joins two of the starting surface's atoms, other than H and terminal groups, and counts as broken once it's 25% longer or another atom has gone into it. ICOHP (more negative for a stronger covalent bond, and not a bond energy) and the bond order ICOBI come from our DFT code's own, still provisional projection, and compare only between bonds of the same elements. Bader's charges are left out where their basins are in doubt. Löwdin's depend on the projection, and show only trends.", "added_atoms": [{"atoms": "15 Br, bonded to 1 Ti", "height_over_those_Å": 1.29, "Bader_charge_e": -0.48, "Löwdin_charge_e": -0.23, "Br–Ti": {"length_Å": 2.349, "range_Å": [2.31, 2.42], "ICOHP_eV": -4.41, "ICOBI": 1.08}}, {"atoms": "2 Br, bonded to 2 Ti, with at least one of those over 0.6 Å above it", "height_over_those_Å": 0.11, "Bader_charge_e": -0.55, "Löwdin_charge_e": -0.25, "Br–Ti": {"length_Å": 2.606, "range_Å": [2.49, 2.73], "ICOHP_eV": -2.59, "ICOBI": 0.52}}, {"atoms": "1 Br, bonded to 1 Ti, with at least one of those over 0.6 Å above it", "height_over_those_Å": -1.71, "Bader_charge_e": -0.5, "Löwdin_charge_e": -0.21, "Br–Ti": {"length_Å": 2.366, "ICOHP_eV": -4.03, "ICOBI": 0.95}}], "lowest_and_highest_added_atom_over_the_starting_top_Å": [-2.26, 5.45], "mean_distance_to_the_nearest_like_added_atom_Å": {"Br": 3.61}, "the_surface's_atoms": [{"atoms": "8 Ti, bonded to 1 Br of the added atoms", "rise_Å": 0.0, "Bader_charge_e": [2.32, 2.24], "change_of_Löwdin_charge_e": -0.11, "back_bonds_an_atom": {"before": 5.1, "kept": 4.1, "lost_in_the_exchange": 1.0}, "kept_back_bonds": {"to": "O", "length_Å": [1.92, 1.905], "ICOHP_eV": [-4.6, -4.75], "ICOBI": [0.696, 0.718]}}, {"atoms": "1 lifted Ti, bonded to 3 Br of the added atoms", "rise_Å": 2.34, "Bader_charge_e": [2.26, 1.99], "change_of_Löwdin_charge_e": -0.35, "back_bonds_an_atom": {"before": 4.0, "kept": 1.0, "lost_in_the_exchange": 3.0}, "kept_back_bonds": {"to": "O", "length_Å": [1.814, 1.773], "ICOHP_eV": [-6.18, -6.53], "ICOBI": [1.015, 1.098]}}, {"atoms": "1 lifted Ti, bonded to 4 Br of the added atoms", "rise_Å": 5.27, "Bader_charge_e": [2.25, 1.87], "change_of_Löwdin_charge_e": -0.48, "back_bonds_an_atom": {"before": 4.0, "kept": 0.0, "lost_in_the_exchange": 4.0}}, {"atoms": "1 lifted Ti, bonded to 5 Br of the added atoms", "rise_Å": 2.87, "Bader_charge_e": [2.26, 1.89], "change_of_Löwdin_charge_e": -0.5, "back_bonds_an_atom": {"before": 4.0, "kept": 0.0, "lost_in_the_exchange": 4.0}}], "broken_back_bonds_in_the_cell": 0}, "levels_eV": {"about": "The edges are the highest filled and lowest empty levels on the mesh, from the vacuum over the top face. The whole slab's are often states of its untreated back, so the upper half's take only levels with a third or more of their weight above about the starting slab's middle, and can jump by 1 eV or more as a level crosses that share. They are a thin slab's, which may be surface states, and aren't the bulk's ionisation energy or electron affinity.", "edges": {"r²SCAN+rVV10": {"before": {"whole_slab": [-7.1, -4.71], "upper_half": [-7.31, -4.43]}, "after": {"whole_slab": [-6.7, -5.27], "upper_half": [-6.7, -5.27]}}, "HSE06": {"before": {"whole_slab": [-7.83, -4.29], "upper_half": [-8.03, -4.0]}, "after": {"whole_slab": [-7.15, -4.91], "upper_half": [-7.15, -4.91]}}}, "rise_of_the_vacuum_level_over_the_held_atoms'_potential": {"r²SCAN+rVV10": 0.55, "RPBE": 0.52, "rev-vdW-DF2": 0.38, "HSE06": 0.6}}, "other_structures": {"others_that_r²SCAN+rVV10_relaxed_to_within_0.01_to_0.2_eV_a_cell": 5}, "structure": {"about": "Relaxed in r²SCAN+rVV10, in Cartesian Å, and without its 54 deepest atoms.", "cell": [[11.325, 0.0, 0.0], [0.0, 11.325, 0.0], [0.0, 0.0, 28.0]], "added": ["Br 10.03 5.89 17.30", "Br 10.01 2.68 15.32", "Br 7.66 8.82 15.07", "Br 11.22 8.83 15.07", "Br 1.44 5.21 14.71", "Br 4.96 3.94 14.14", "Br 2.18 1.29 14.03", "Br 9.21 5.89 13.55", "Br 5.63 0.25 13.14", "Br 9.44 11.18 12.95", "Br 3.75 8.28 11.72", "Br 11.26 8.18 11.70", "Br 7.58 8.20 11.67", "Br 11.32 2.99 11.60", "Br 7.59 3.06 11.53", "Br 5.59 5.58 9.74", "Br 1.80 5.59 9.64", "Br 9.70 5.65 9.59"], "others": ["Ti 10.54 4.93 15.26", "Ti 9.44 8.94 13.54", "Ti 4.14 2.06 13.01", "O 3.82 2.44 11.31", "O 0.03 11.24 10.15", "O 7.55 11.25 10.10", "O 3.73 11.20 10.07", "Ti 3.77 1.62 9.68", "Ti 3.76 9.47 9.68", "Ti 0.01 1.66 9.65", "Ti 7.55 1.67 9.62", "Ti 11.32 9.56 9.61", "Ti 7.54 9.56 9.59", "O 1.85 9.25 9.28", "O 5.67 9.29 9.28", "O 9.44 9.30 9.27", "O 1.89 1.87 9.27", "O 9.45 1.83 9.26", "O 5.65 1.81 9.26", "O 0.01 1.80 7.71", "O 3.75 9.33 7.70", "O 11.32 9.51 7.70", "O 7.55 1.90 7.69", "O 3.76 1.88 7.69", "O 7.55 9.42 7.68", "O 7.52 5.63 7.37", "Ti 5.65 5.61 7.32", "O 3.80 5.69 7.30", "Ti 2.11 5.63 7.27", "Ti 9.45 1.87 7.27", "Ti 1.89 1.88 7.27", "Ti 5.64 1.87 7.27", "Ti 9.20 5.62 7.26", "Ti 1.88 9.38 7.26", "Ti 5.63 9.36 7.26", "Ti 9.44 9.38 7.25", "O 5.64 11.28 6.87", "O 1.77 3.74 6.87", "O 1.92 11.28 6.87", "O 9.55 3.74 6.87", "O 1.71 7.51 6.87", "O 9.55 7.52 6.87", "O 5.65 3.72 6.86", "O 9.42 11.29 6.86", "O 5.69 7.53 6.86"]}, "run_times": ["r²SCAN+rVV10 relaxation of the starting surface in our DFT code, with other functionals' single points, 2 runs (108 atoms): 575 to 1,186 s each on 16 vCPUs (AMD EPYC, AMD EPYC 9755).", "r²SCAN+rVV10 relaxations of a gas in our DFT code, with other functionals' single points, 5 runs (2 to 5 atoms): 143 to 800 s each on 8 vCPUs (AMD EPYC).", "relaxations with the treatment undone, on the learned potential PET-MAD-S (1.6): 156 s on 16 vCPUs (AMD EPYC 9755).", "HSE06 single points in our DFT code, from r²SCAN+rVV10's states, 2 runs (108 to 117 atoms): 47 to 91 s each on one H100.", "basin hopping on the learned potentials PET-MAD-XS and PET-MAD-S (1.6), 3 runs (117 atoms): 4,016 to 4,683 s each on 16 vCPUs (AMD EPYC, Intel Xeon).", "random changes to structures, with no calculation, 2 runs: 8 to 10 s each on 4 vCPUs (AMD EPYC).", "relaxations with a learned potential, and not DFT, 3 runs (117 atoms): 6 to 34 s each on one shared H100.", "r²SCAN+rVV10 relaxations of a coverage's candidates in our DFT code, with other functionals' single points (117 atoms): 5,141 s on 16 vCPUs (AMD EPYC 9755).", "r²SCAN+rVV10 relaxations of the surfaces that products leave behind, in our DFT code, with other functionals' single points (112 atoms): 1,211 s on 16 vCPUs (AMD EPYC 9755)."]}